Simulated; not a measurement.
{"formula": "Mn(VO)2(PO4)2·4H2O", "space_group": "I4/m", "property": "magnetic ground state among collinear orders", "method": {"name": "r²SCAN+U (U = 1.7 eV on Mn and 1 eV on V)", "program": "dft", "known_error": "On oxides and halides with a U in our tests, it told rightly whether a magnet has a net moment or is an antiferromagnet in 158 of 184, missed measured ordered moments by 0.3 μB on average, and gave an order to 10 of 11 that really have none. Its competing phases and elements may have used any of our builds. Put on one zero, their energies agreed within 0.13 meV per atom in nine of ten, but about one magnetic run in fifty ended in another state."}, "notes": ["The moments are spins alone, and a site's is that within a sphere whose radius is about 0.4 of its atom's shortest bond.", "A label such as O1 counts that element's sites, in the structure's order.", "In our tests on oxides, the gap in r²SCAN with a U missed measured ones by 0.5 eV on average, and was about as often too wide as too narrow."], "caution": "Some of these results are doubtful; see the notes after them.", "structure": {"cell": {"a": 6.263, "c": 13.539}, "sites": [["Mn", "2a", 0, 0, 0], ["V", "4e", 0, 0, 0.2765], ["H", "16i", 0.1212, 0.3187, 0.4414], ["P", "4d", 0, 0.5, 0.25], ["O", "4e", 0, 0, 0.158], ["O", "8h", 0.1922, 0.7115, 0], ["O", "16i", 0.0124, 0.3029, 0.3177]], "relaxed_in": "r²SCAN+U (U = 1.7 eV on Mn and 1 eV on V)", "starting_structure": "a calculated one from the Materials Project"}, "values": {"magnetic_order": "antiferromagnetic", "kind_of_order_is_decided_in_this_method": false, "net_moment_μB_per_formula_unit": 0.0, "site_moments_μB": {"Mn": [4.22, -4.22], "V": [0.76, -0.76], "O1": [0.11, -0.11]}, "list_of_orders": [{"order": "the ground state's order (spins opposed in none of the Mn–V pairs at 3.74 Å, half of the V–V pairs at 4.49 Å and none at 6.05 Å)", "energy_meV_per_magnetic_atom": -0.4}, {"order": "spins opposed in none of the Mn–V pairs at 3.74 Å, half of the V–V pairs at 4.49 Å and all at 6.05 Å", "energy_meV_per_magnetic_atom": -0.1}, {"order": "parallel spins", "energy_meV_per_magnetic_atom": 0}, {"order": "spins opposed in all of the Mn–V pairs at 3.74 Å, half of the V–V pairs at 4.49 Å and none at 6.05 Å", "energy_meV_per_magnetic_atom": 33}, {"order": "Mn opposed to V (spins opposed in all of the Mn–V pairs at 3.74 Å, none of the V–V pairs at 4.49 Å and none at 6.05 Å)", "energy_meV_per_magnetic_atom": 33}]}, "ground_state": {"method": "r²SCAN+U", "program": "dft", "energy_above_hull_meV_per_atom": 0}, "notes_on_the_results": {"notes": ["By their coarse meshes of k-points, the list's energies can be several meV off.", "The magnetic order is undecided, since the lowest states are too close to rank with confidence. One of them has a net moment of 7.0 μB per formula unit, and the values are for another. Spins are parallel out to 3.74 Å, and opposed in half of the V–V pairs at 4.49 Å and in half of the Mn–V pairs at 5.36 Å. The spins form alternating (110) layers, 4.4 Å apart. The pairs that O bridges at over 140° are Mn–O–V at 3.74 Å (180°), all parallel.", "This is the lowest state found from eight collinear starts. The list's distances and energies, per Mn or V atom, are from rougher runs with fewer k-points, on the structure relaxed from parallel spins. With the full k-points, and relaxed only where that promised a gain, this state lies 0.4 meV per Mn or V atom below parallel spins. Relaxing this order promised next to no gain, so its structure is the one to which the parallel start relaxed. The gap depends on the order: in r²SCAN+U and on the same k-points, another state, with a net moment of 7.0 μB per formula unit, has a gap that is 0.24 eV narrower. The list leaves out further states, from +0.6 up.", "The electrons with a U may settle in several states, and this is the lowest that a search found in this cell."]}}